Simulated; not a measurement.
{"formula": "Sr2LaRh", "space_group": "P4/nmm", "property": "orbital make-up of the electronic states", "method": {"name": "r²SCAN, with Löwdin's projections of the states", "program": "our DFT code", "known_error": "In our tests on 61 crystals, our DFT code and VASP agreed within 0.05 eV on a centre and 1 point on a share nine times in ten, but another choice of orbitals often changes a share by 10 to 60% of itself, and typically moves a centre by 0.1 eV, or by 0.3 for an early metal's d and 0.7 for a metal's p."}, "notes": ["Our DFT code projects the states on free atoms' orbitals, made orthogonal by Löwdin's method, and our own script averages over energy, so counts and shares are approximate.", "A shell's centre is the mean energy of the middle 80% of its filled states, over all its element's atoms, and its marks are the means around their 10% and 90% points. Its count includes its share of the bonds, so a formally empty shell has one too.", "Energies are from the Fermi level, and states are counted down to −12 eV, or −17 for La 5d. A shell may have gaps between its marks, so its centre is a mean and needn't be a level. Weight in a distant band can pull a mark far out, and the centre too.", "Densities of states are of both spins, and are converged to about 5%, except beside narrow peaks and in dips. Those at the Fermi level are averaged over about 0.1 eV, so beside a steep edge they take in its tail.", "The rest of the states lies in shells that aren't named, such as most elements' outer s, or in no orbital, as between the atoms. Most metals' empty p shells aren't projected on, so their neighbours' counts and shares take in part of that weight.", "The empty d shell of Sr is projected on for the shares, and not for the counts.", "The d shells of Sr and La are wide enough to take in part of the neighbours' states, so their weight in the filled states and at the Fermi level can be too high.", "The f shell of La is empty in the free atom, so its count is mixed in from other states, and its weight in the filled states and at the Fermi level depends much on the projection."], "values": {"filled_shells": {"La 5d": {"electrons_per_atom": 2.1, "centre_eV": -1.98, "lower_mark_eV": -3.1, "upper_mark_eV": -0.5}, "La 4f": {"electrons_per_atom": 0.2, "centre_eV": -1.79, "lower_mark_eV": -2.5, "upper_mark_eV": -0.5}, "Rh 4d": {"electrons_per_atom": 8.5, "centre_eV": -2.15, "lower_mark_eV": -2.8, "upper_mark_eV": -1.6}}, "states_at_the_fermi_level_per_eV_per_atom": 0.56, "mean_states_per_eV_per_atom_in_ranges_from_the_fermi_level": {"−1.5 to 0 eV": 0.68, "−0.3 to 0 eV": 0.5, "0 to 0.3 eV": 0.81, "0 to 1.5 eV": 1.17}, "shares_at_the_fermi_level_percent": {"Sr 4d": 42, "La 5d": 21, "Rh 4d": 5, "La 4f": 2, "the rest": 30}, "states_at_the_fermi_level_per_eV_per_atom_of_its_element": {"Sr 4d": 0.47, "La 5d": 0.46, "La 4f": 0.045, "Rh 4d": 0.11}}, "structure": {"origin_choice": 2, "cell": {"a": 4.118, "c": 18.914}, "sites": [["Sr", "2c", 0.25, 0.25, 0.0865], ["Sr", "2c", 0.25, 0.25, 0.7372], ["La", "2c", 0.25, 0.25, 0.428], ["Rh", "2c", 0.25, 0.25, 0.583]], "relaxed_in": "r²SCAN", "starting_structure": "a calculated one from the Alexandria database"}, "ground_state": {"method": "r²SCAN", "program": "our DFT code", "energy_above_hull_meV_per_atom": null, "magnetic_order": "antiferromagnetic"}, "notes_on_the_results": {"notes": ["Within 1.5 eV of the Fermi level the density of states, per eV and atom and averaged over about 0.1 eV, is highest (1.57) at +1.35 eV. Within 1.5 eV of the Fermi level it is lowest (0.46) at −0.10 eV.", "The remaining notes are on the crystal's structure and ground state.", "The spin density's absolute value adds up to 0.99 μB per formula unit, and the moments within atomic spheres, without their signs, to 0.08. Before it's relaxed, this state lies 5.7 meV per atom below the one without spin, and 5.6 on a finer k-mesh. Another pattern of the spins is too close in energy to rank, so the pattern is in doubt, and with it the bands near the Fermi level. DFT often gives a metal weak moments that the real one lacks, so this one's may not be real.", "The lowest ferrimagnetic state lies 1.9 meV per atom above this one, with the full k-points and before either is relaxed.", "The energy above the hull has no value, since the competing phases weren't searched for spins that no one atom holds, which could lower them too."]}, "run_times": {"this_property": ["Our DFT code, r²SCAN single point with density of states, 2 runs (16 atoms, 243 k-points, 768-point k-mesh for the density of states, spin-polarised): 8.3 to 10 min each on 4 vCPUs (Intel Xeon).", "Our DFT code, r²SCAN single point with density of states, 2 runs (16 atoms, 243 k-points, 768-point k-mesh for the density of states, spin-polarised): 6.5 to 7.7 min each on 16 vCPUs (Intel Xeon).", "Together these used 5.0 vCPU-hours.", "Of these, the runs added for the analysis of the shells (methods run: r²SCAN) used 2.6 vCPU-hours.", "Of these, the runs added for the analysis of the Fermi level (methods run: r²SCAN) used 2.4 vCPU-hours.", "A calculation may also rest on runs that weren't added for it."]}}